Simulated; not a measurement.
{"material": "amorphous Ni₆₂Zr₂₅Si₁₃", "nominal_atomic_percent": {"Ni": 62.0, "Si": 13.0, "Zr": 25.0}, "how_its_cells_were_made": "The learned potential PET-MAD-S 1.6 cooled 6 melts of about 100 atoms (starting temperature 1900 to 2300 K) at 21 to 25 K/ps, with its pressure corrected to DFT's, to 45% of their starting temperature, and then to 300 K in a few ps. VASP, in r²SCAN at one k-point, without spin, then relaxed each glass's atoms and volume at 0 K. So fast a quench leaves more disorder than a real glass has, and the composition may really crystallise or unmix.", "cell": "Number 5 of 6. One cell's values scatter about the glass's.", "atoms_in_the_cell": {"Ni": 62, "Si": 13, "Zr": 25}, "structure": {"method": "A learned potential's quench, relaxed in r²SCAN by VASP.", "cubic_cell_side_angstrom": 11.078, "positions_angstrom": {"Ni": [[8.61, 9.72, 3.38], [0.8, 7.93, 7.34], [1.39, 1.68, 7.96], [10.62, 9.88, 10.73], [2.86, 1.36, 5.94], [3.79, 10.2, 4.85], [5.13, 8.49, 6.23], [3.47, 3.27, 0.04], [0.49, 1.21, 5.67], [1.83, 9.04, 3.54], [4.03, 7.62, 8.38], [3.67, 3.0, 4.23], [5.41, 3.84, 5.75], [10.88, 4.6, 11.0], [7.84, 1.67, 9.78], [7.62, 8.19, 5.39], [7.94, 7.14, 3.29], [7.29, 3.98, 10.19], [3.15, 8.99, 10.22], [9.84, 8.32, 8.76], [3.69, 9.65, 2.15], [4.62, 2.22, 7.52], [4.83, 5.89, 6.93], [7.32, 0.78, 3.4], [2.36, 5.7, 7.4], [6.68, 10.08, 6.8], [10.11, 2.02, 7.43], [10.04, 0.96, 9.71], [10.69, 7.32, 11.03], [3.84, 7.5, 3.26], [7.43, 5.31, 6.29], [1.91, 2.89, 2.01], [2.26, 6.73, 9.61], [9.87, 2.91, 5.25], [9.67, 3.43, 9.23], [10.83, 9.08, 2.04], [6.57, 6.42, 10.67], [6.97, 4.8, 3.11], [1.45, 10.48, 1.13], [8.62, 2.84, 2.91], [0.91, 5.2, 1.97], [9.42, 6.89, 6.73], [5.0, 0.53, 2.74], [0.01, 10.62, 3.78], [10.33, 6.77, 2.42], [5.44, 2.36, 9.83], [1.65, 10.96, 9.75], [9.6, 4.48, 6.92], [7.09, 10.5, 1.47], [8.34, 0.49, 7.67], [4.12, 6.44, 0.21], [6.09, 0.08, 10.57], [5.37, 9.5, 8.9], [5.91, 2.8, 3.41], [0.76, 3.71, 6.95], [8.22, 5.41, 8.6], [9.25, 2.73, 0.34], [1.37, 6.49, 3.89], [3.34, 5.37, 5.06], [5.56, 4.45, 0.85], [10.95, 1.85, 3.39], [1.96, 3.99, 9.16]], "Si": [[3.16, 3.67, 6.64], [0.99, 8.61, 9.54], [6.01, 6.56, 1.91], [10.6, 3.46, 1.99], [3.18, 2.02, 9.23], [8.83, 9.25, 6.93], [4.17, 2.5, 2.0], [6.06, 0.6, 8.34], [1.55, 10.27, 5.53], [7.55, 3.2, 4.9], [0.48, 5.99, 6.03], [8.64, 6.99, 10.04], [2.08, 5.08, 0.05]], "Zr": [[8.16, 10.06, 9.68], [6.79, 2.13, 1.07], [3.41, 10.51, 7.67], [4.62, 4.83, 9.24], [5.55, 1.03, 5.42], [3.75, 0.36, 0.28], [2.36, 0.69, 3.3], [1.22, 3.79, 4.43], [10.46, 8.3, 4.69], [9.04, 0.46, 5.19], [7.35, 3.04, 7.65], [9.66, 0.4, 1.61], [8.51, 8.36, 1.26], [10.97, 5.79, 8.75], [5.99, 9.29, 3.62], [2.79, 7.77, 5.76], [5.37, 8.72, 0.3], [11.03, 10.59, 7.79], [9.4, 5.31, 4.33], [6.79, 7.41, 7.89], [0.87, 2.17, 10.82], [3.57, 5.11, 2.48], [1.86, 7.72, 1.28], [8.51, 5.15, 1.09], [5.8, 6.38, 4.71]]}}, "density": {"method": "The volume that VASP's r²SCAN gave after the learned potential's quench.", "known_error": "Against 31 measured amorphous metals it was 3% high on average, and its root-mean-square error in a change was 9%.", "g_per_cm3": 7.68}, "resistivity": {"method": "Calculated by the Kubo–Greenwood formula, in r²SCAN without spin, by our plane-wave PAW DFT code, at 500 eV on a shifted 3×3×3 mesh. The formula's delta function is broadened to a half-width of 0.1 eV at 1/e of its height. The conductivity is averaged over the axes. The structure is VASP's relaxed one, with no thermal motion, so the temperature enters only by the Fermi function. Spin–orbit coupling, localisation beyond the cell, and a real sample's impurities, voids and surfaces are left out.", "known_error": "It narrowly missed our bar on 93 measured amorphous metals with under 40% of Mn, Fe and Co. It was about 10% low on average, and the root-mean-square error of the logarithm was 26% (32% among films), against 53% for one constant. By a split made afterwards, the 71 that are based on transition metals give 21% against 28%, with 83% of clearly different pairs in the right order, where our bar is 85%. All ten that measure over 300 µΩ cm came out at 0.4 to 0.7 of that. Only one of the 93 held nitrogen, and none was a boride or phosphide of an early transition metal.", "at_300_k_microohm_cm": 185.0, "at_other_broadenings_microohm_cm": {"0.05 eV": 202.0, "0.2 eV": 176.0, "0.4 eV": 173.0}, "notes_on_the_results": {"cautions": ["Among the checked alloys that were calculated at 100 to 200 µΩ cm, one constant did as well as this method (22%), so a small difference from another such alloy may not be real."]}}, "density_of_states": {"method": "Our sums over the same levels, in r²SCAN without spin, by our plane-wave PAW DFT code, each broadened by exp(−x²/s²) with s = 0.15 eV, and counting both spins.", "known_error": "It wasn't checked against measurements. A measured Sommerfeld coefficient is larger than the bare one, by the electrons' coupling to vibrations and spins.", "at_the_fermi_level_per_ev_and_atom": 0.63}, "run_times": ["r²SCAN ground state and Kubo–Greenwood sums in our DFT code (100 atoms): 240 s on 16 vCPUs (AMD EPYC)."]}